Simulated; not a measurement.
{"film": "amorphous Ga–Zn oxide (Ga:Zn = 5:1)", "defect": "two H in an oxygen vacancy", "method": "Plane-wave PAW DFT in VASP 6.6.1, with the potentials In_d, Ga_d_GW, Zn, O and H, at 450 eV, in a periodic amorphous cell of about 72 metal atoms, made self-consistent at the one k-point (¼, ¼, ¼). Each run begins with a rough one in PBEsol, which in a charged cell gives a BRMIX warning, as it starts from neutral atoms. Every run is a single point at a structure that r²SCAN relaxed in our DFT code, in a cell that a learned potential had quenched. A defect's structure is a minimum from a search about one site. It needn't be the lowest there, nor its charge the stable one. The cell has one defect for about 100 O, and a uniform background cancels any charge. Its O are matched to the perfect film's by the least movement, which also names any vacant site, and a distance from the defect is from the nearest of that site and its H. r²SCAN and LAK are meta-GGAs, and HSE06 is a screened hybrid. A hyperfine coupling, as ESR or ENDOR sees it, is between the cell's one unpaired electron and a nucleus, with the atoms at rest, scalar relativity and no spin–orbit coupling. It has an isotropic (Fermi contact) part and a dipolar one, and its principal values include both. The core's polarisation is included for O, and left out for the metals. The nuclear g-factors are 5.586 for ¹H, −0.758 for ¹⁷O, 1.231 for ¹¹⁵In, 1.344 for ⁶⁹Ga and 0.350 for ⁶⁷Zn, from PySCF's table. An atom's spin is that within its own sphere, so the atoms' spins add up to less than one, and H's small sphere holds only about 37% of a neutral H atom's. The spread is the share of the atoms over which the spin lies, by the participation ratio of their spins' sizes. The pattern's standard deviation is that in field of all the ESR lines together, resolved splittings included, from the couplings of all the cell's In, Ga and H, taken as those isotopes, over all directions, at a g of 2 and in a much greater field. It isn't one line's width, and where one nucleus gives most of it, ESR may see separate lines. In, Ga and Zn count as bonded to O within 2.65, 2.35 and 2.5 Å, and to H within 2.45, 2.2 and 2.25, and H to O within 1.3.", "film's_making": "The film is modelled by 8 cubic, periodic and stoichiometric cells of 174 atoms, with no surface and no hydrogen of their own. A learned potential cooled each from a melt, at 10 K/ps from 1,900 to 700 K, at no pressure. r²SCAN relaxed the cells to zero pressure, though a cube keeps a shear stress of about 1 GPa, and aged them: it put a vacancy (neutral, and +2) or a proton at each O, or a hydride beside each metal atom, relaxed, undid that and relaxed again, and kept any form that was over 0.04 eV lower with no O–O or metal–metal bond. A wider search can still find lower ones. A sputtered or ALD film isn't made so, and its structure may differ.", "known_errors": "Such a form is almost never the stable one, and many sites have none. Of about 2,100, 99% lay over the mean of the two neighbouring charges in HSE06, and a neutral H atom by 1.7 to 3.2 eV. In eight small radicals in r²SCAN, each element's largest principal values were on average within 3% of those of PySCF with all electrons. In another, whose spin lies in a p orbital of O, r²SCAN's isotropic part there was 50% too large, and HSE06's 4%. At a Zn with spin in its d shell, the core's term that is left out can exceed the isotropic coupling. In six defects' cells in r²SCAN, four k-points moved the largest isotropic coupling by at most 3%, though in three the gap closed, so a larger cell, which wasn't tried, might not hold the electron so. LAK's and HSE06's values are at r²SCAN's structure, and would differ at their own. No second code has repeated a film.", "lab_check": "Against the largest principal values at ten nuclei, of interstitial Zn in ZnSe, H in CaF₂, muonium in MgO and the radicals ZnH, GaO and InO, HSE06's median miss was 5%, with eight within 30%, which passes our bars of 15% and three quarters. r²SCAN's was 5%, and LAK's 6%. But the only Ga and In among them, in GaO and InO, were 46 and 68% too small in HSE06, 30 and 44% in r²SCAN, and 10 and 12% in LAK. We found no measured coupling of a vacancy, or in a film.", "series": "Hyperfine couplings: pairs of H in oxygen vacancies in amorphous Ga–Zn oxide (Ga:Zn = 5:1)", "cell": {"name": "cell 7, site 93", "atoms_with_no_defect": "Ga60 Zn12 O102", "side_Å": 12.86, "film's_density_g/cm³": 5.2}, "charge": "+1", "hydrogen_is": "unbonded H and H on metal", "metals_about_the_vacant_site_in_the_perfect_film": "Ga3", "electrons": "one fewer than O²⁻, OH⁻, H⁻ and H₂ need, as with a neutral H atom or a hole on O", "spin's_spread": {"r²SCAN": 0.018, "LAK": 0.018, "HSE06": 0.016}, "atom_with_the_most_spin_in_its_sphere": {"r²SCAN": "H 174", "LAK": "H 174", "HSE06": "H 174"}, "nuclei,_which_are_any_H_and_the_atoms_with_the_most_spin_or_contact_density": [{"nucleus": "¹H of atom 174", "neighbours_(and_how_many_O_each_metal_has)": "no metal; nearest O at 2.31 and 2.46 Å", "spin_in_s,_p_and_d": {"r²SCAN": "0.334 0.001 0.000", "LAK": "0.338 0.001 0.000", "HSE06": "0.342 0.001 0.000"}, "isotropic_coupling_MHz": {"r²SCAN": 1272, "LAK": 1280, "HSE06": 1293}, "principal_values_MHz": {"r²SCAN": [1267, 1273, 1276], "LAK": [1275, 1281, 1284], "HSE06": [1287, 1294, 1297]}}, {"nucleus": "¹H of atom 173", "neighbours_(and_how_many_O_each_metal_has)": "Ga at 1.58 Å (3 O), Ga at 1.77 Å (4 O); nearest O at 2.30 and 2.46 Å", "spin_in_s,_p_and_d": {"r²SCAN": "0.001 0.000 0.000", "LAK": "0.001 0.000 0.000", "HSE06": "0.001 0.000 0.000"}, "isotropic_coupling_MHz": {"r²SCAN": 5.8, "LAK": 4.3, "HSE06": 5.2}, "principal_values_MHz": {"r²SCAN": [3.9, 4.1, 9.5], "LAK": [2.3, 2.5, 8.0], "HSE06": [3.2, 3.4, 9.1]}}, {"nucleus": "¹⁷O of atom 120", "neighbours_(and_how_many_O_each_metal_has)": "Ga at 1.78 Å (4 O), Ga at 1.82 Å (4 O)", "from_the_defect_Å": 2.51, "in_the_perfect_film": "Ga at 1.77 Å (4 O), Ga at 1.80 Å (4 O)", "moved_from_there_Å": 0.3, "spin_in_s,_p_and_d": {"r²SCAN": "0.002 0.067 0.000", "LAK": "0.002 0.070 0.000", "HSE06": "0.002 0.061 0.000"}, "isotropic_coupling_MHz": {"r²SCAN": -10.5, "HSE06": -8.2}, "principal_values_MHz": {"r²SCAN": [2.7, 3.3, -37.6], "LAK": [-0.7, -1.2, -41.1], "HSE06": [4.1, 4.6, -33.2]}}, {"nucleus": "¹⁷O of atom 112", "neighbours_(and_how_many_O_each_metal_has)": "Ga at 1.81 Å (4 O), Zn at 1.90 Å (4 O), Zn at 1.97 Å (5 O)", "from_the_defect_Å": 2.46, "in_the_perfect_film": "Ga at 1.82 Å (4 O), Zn at 1.92 Å (4 O), Zn at 1.94 Å (4 O)", "moved_from_there_Å": 0.07, "spin_in_s,_p_and_d": {"r²SCAN": "0.003 0.053 0.000", "LAK": "0.003 0.057 0.000", "HSE06": "0.003 0.046 0.000"}, "isotropic_coupling_MHz": {"r²SCAN": -20.7, "HSE06": -18.9}, "principal_values_MHz": {"r²SCAN": [-10.0, -10.1, -42.1], "LAK": [-13.0, -13.4, -45.5], "HSE06": [-9.5, -9.5, -37.8]}}, {"nucleus": "⁶⁹Ga of atom 18", "neighbours": "O at 1.81, 1.82, 1.84 and 1.92 Å; nearest metal Ga at 2.95 Å", "from_the_defect_Å": 2.69, "in_the_perfect_film": "O at 1.80, 1.82, 1.87 and 1.93 Å; nearest metal Ga at 3.00 Å", "moved_from_there_Å": 0.07, "spin_in_s,_p_and_d": {"r²SCAN": "-0.002 -0.003 -0.001", "LAK": "-0.002 -0.004 -0.001", "HSE06": "-0.002 -0.003 -0.001"}, "isotropic_coupling_MHz": {"r²SCAN": -33.8, "LAK": -36.1, "HSE06": -32.6}, "principal_values_MHz": {"r²SCAN": [-32.9, -33.9, -34.4], "LAK": [-35.0, -36.4, -36.9], "HSE06": [-31.8, -32.7, -33.2]}}, {"nucleus": "⁶⁹Ga of atom 55", "neighbours": "O at 1.78, 1.85, 1.86 and 1.88 Å; nearest metal Ga at 3.05 Å", "from_the_defect_Å": 2.3, "in_the_perfect_film": "O at 1.77, 1.82, 1.86 and 1.88 Å; nearest metal Ga at 3.09 Å", "moved_from_there_Å": 0.11, "spin_in_s,_p_and_d": {"r²SCAN": "-0.006 -0.006 0.006", "LAK": "-0.006 -0.007 0.006", "HSE06": "-0.006 -0.005 0.006"}, "isotropic_coupling_MHz": {"r²SCAN": -111, "LAK": -115, "HSE06": -105}, "principal_values_MHz": {"r²SCAN": [-106, -114], "LAK": [-110, -116, -118], "HSE06": [-100, -107, -109]}}, {"nucleus": "⁶⁷Zn of atom 61", "neighbours": "O at 1.92, 1.97, 2.03, 2.10 and 2.37 Å; nearest metal Zn at 3.00 Å", "from_the_defect_Å": 4.25, "in_the_perfect_film": "O at 1.91, 1.94, 2.01 and 2.11 Å; nearest metal Zn at 3.02 Å", "moved_from_there_Å": 0.1, "spin_in_s,_p_and_d": {"r²SCAN": "0.001 0.001 0.002", "LAK": "0.001 0.001 0.002", "HSE06": "0.001 0.001 0.001"}, "isotropic_coupling_MHz": {"r²SCAN": 5.9, "LAK": 6.0, "HSE06": 4.7}, "principal_values_MHz": {"r²SCAN": [5.2, 5.5, 6.9], "LAK": [5.3, 5.6, 7.1], "HSE06": [4.2, 4.4, 5.5]}}, {"nucleus": "⁶⁷Zn of atom 69", "neighbours": "O at 1.90, 1.96, 1.98 and 2.06 Å; nearest metal Zn at 3.00 Å", "from_the_defect_Å": 2.45, "in_the_perfect_film": "O at 1.92, 1.99, 2.00 and 2.08 Å; nearest metal Ga at 3.08 Å", "moved_from_there_Å": 0.03, "spin_in_s,_p_and_d": {"r²SCAN": "-0.004 -0.003 0.005", "LAK": "-0.004 -0.003 0.005", "HSE06": "-0.003 -0.002 0.004"}, "isotropic_coupling_MHz": {"r²SCAN": -16.1, "LAK": -14.9}, "principal_values_MHz": {"r²SCAN": [-14.9, -16.3, -17.1], "LAK": [-13.7, -15.1, -15.9], "HSE06": [-13.2, -14.6, -15.2]}}], "ESR_pattern's_standard_deviation_mT": {"whole": {"r²SCAN": 23.2, "LAK": 23.4, "HSE06": 23.5}, "without_the_nucleus_that_adds_most": {"r²SCAN": 4.7, "LAK": 4.9, "HSE06": 4.5}}, "run_times": ["r²SCAN single point with spin, and hyperfine couplings, in VASP (175 atoms): 1,911 s on 16 vCPUs (AMD EPYC).", "LAK single point with spin, and hyperfine couplings, in VASP (175 atoms): 2,347 s on 16 vCPUs (Intel Xeon).", "HSE06 single point with spin, and hyperfine couplings, in VASP (175 atoms): 4,439 s on 32 vCPUs (Intel Xeon)."]}